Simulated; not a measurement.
{"material": "amorphous Ge₂₉Se₇₁", "nominal_atomic_percent": {"Ge": 29.0, "Se": 71.0}, "how_its_cells_were_made": "A learned potential (a NEP) cooled 6 melts of about 100 atoms (starting temperature 1200 K) at 0.7 K/ps, under 0.3 GPa, and another, PET-MAD, annealed them. VASP, in r²SCAN+rVV10 without spin, then relaxed each glass's atoms and volume at 0 K. The melts were cooled under a load, which was chosen to bring six trial glasses near their measured densities. So fast a quench leaves more disorder than a real glass has, and the composition may really crystallise or unmix.", "cell": "Number 4 of 6. One cell's values scatter about the glass's.", "atoms_in_the_cell": {"Ge": 29, "Se": 71}, "structure": {"method": "A learned potential's quench, last relaxed in r²SCAN+rVV10 by our DFT code.", "cubic_cell_side_angstrom": 14.534, "positions_angstrom": {"Ge": [[4.17, 12.93, 12.48], [11.98, 1.73, 8.55], [11.41, 11.78, 12.55], [7.03, 5.25, 3.67], [9.58, 9.16, 11.35], [4.07, 3.18, 4.28], [6.05, 1.41, 12.07], [13.99, 5.2, 1.68], [10.54, 14.33, 0.31], [4.73, 11.78, 6.87], [14.51, 7.69, 10.08], [10.72, 14.07, 5.99], [2.91, 13.78, 5.41], [14.21, 1.72, 10.56], [7.18, 3.88, 10.86], [4.34, 6.14, 5.86], [1.2, 7.76, 6.81], [13.11, 7.12, 4.52], [13.05, 2.21, 1.69], [8.22, 7.25, 10.54], [13.95, 14.15, 4.29], [13.53, 12.59, 0.99], [2.53, 1.31, 11.45], [2.45, 11.3, 0.6], [14.22, 6.67, 13.29], [8.27, 11.54, 5.93], [13.08, 5.45, 7.69], [7.07, 10.31, 9.16], [9.77, 7.39, 2.7]], "Se": [[1.71, 2.71, 9.72], [6.93, 0.05, 1.98], [12.11, 1.37, 14.14], [7.51, 12.3, 2.17], [3.32, 2.73, 6.5], [6.46, 3.0, 4.18], [9.81, 13.51, 12.76], [8.67, 13.66, 4.88], [3.17, 5.36, 3.95], [13.64, 12.35, 13.18], [0.51, 3.39, 0.68], [11.98, 0.92, 4.51], [4.39, 10.53, 12.46], [9.92, 10.06, 5.06], [12.09, 2.79, 10.67], [4.03, 2.25, 13.0], [6.12, 11.19, 0.63], [9.95, 0.72, 7.9], [9.09, 5.08, 10.07], [12.72, 6.13, 9.92], [12.16, 12.28, 6.69], [12.39, 3.35, 6.83], [13.72, 4.89, 3.99], [13.61, 0.06, 8.96], [6.9, 7.65, 1.01], [6.31, 1.96, 9.75], [1.24, 5.25, 12.17], [6.44, 6.97, 5.19], [2.62, 11.45, 5.79], [6.41, 13.69, 12.66], [7.72, 10.67, 11.41], [8.37, 12.05, 8.22], [8.99, 1.17, 1.44], [0.85, 5.46, 7.18], [9.43, 5.3, 3.8], [4.71, 14.15, 6.93], [8.41, 9.23, 3.38], [0.11, 14.53, 1.99], [7.57, 8.11, 8.41], [11.72, 11.77, 10.17], [3.52, 8.09, 6.96], [9.13, 7.13, 0.42], [6.17, 10.64, 5.36], [0.5, 0.97, 12.62], [11.86, 7.12, 6.51], [7.71, 2.86, 12.94], [0.97, 0.57, 5.8], [3.81, 14.2, 3.23], [2.09, 6.76, 10.59], [0.24, 9.29, 8.37], [2.2, 10.03, 13.13], [4.69, 4.37, 7.45], [11.95, 8.32, 2.85], [6.38, 7.06, 12.04], [11.29, 12.52, 1.74], [13.45, 11.86, 4.74], [5.34, 5.37, 10.8], [3.31, 13.84, 10.46], [13.83, 8.7, 12.12], [0.46, 10.95, 1.95], [6.12, 5.5, 1.5], [4.25, 10.47, 1.94], [0.55, 8.45, 4.64], [11.72, 5.02, 0.94], [2.93, 1.78, 2.71], [2.91, 13.53, 14.42], [4.75, 10.83, 9.05], [11.15, 9.56, 9.63], [12.21, 5.34, 13.2], [10.55, 9.75, 13.45], [0.38, 7.24, 0.94]]}}, "density": {"method": "The volume that VASP's r²SCAN+rVV10 gave after the learned potential's quench.", "known_error": "It was about 4% under the measured density in 32 chalcogenide glasses and films.", "g_per_cm3": 4.17}, "thermal_conductivity": {"method": "Calculated by the harmonic theory of Allen and Feldman, in r²SCAN+rVV10 without spin, by our plane-wave PAW DFT code. That relaxed the cell's atoms again at its volume, to 0.003 eV/Å, and found its force constants by perturbation theory, at 300 eV and Γ. They were interpolated to 4×4×4 wavevectors, with the long-ranged forces of the Born charges. A mode's diffusivity sums its couplings to the others by the heat flux, and we gave that sum's delta function a Gaussian's standard deviation of 0.4 meV, which is four spacings of the lower half of the modes. The modes have Bose–Einstein statistics, and the structure is frozen at every temperature. Anharmonicity, the long free paths of sound waves, any electrons' heat and a film's interfaces are left out.", "known_error": "It usually reads low, and it failed its check on changes. For about 35 chalcogenide glasses and films at room temperature, it gave a median of about 0.75 of the measured value, and 0.6 to 1.15 for eight in ten. Most bulk selenides read about 0.7, as did Ge₂Sb₂Te₅, the best-measured film, while one laboratory's films and two Te-rich glasses mostly read high. It followed the changes among bulk Ge–Ga–Se glasses, but among like tellurides it did worse than assuming none. Other temperatures are unchecked, and many such glasses soften or crystallise below 600 K.", "at_300_k_w_per_m_k": 0.142, "along_x_y_and_z_at_300_k_w_per_m_k": [0.153, 0.135, 0.138], "by_temperature_w_per_m_k": {"100 K": 0.124, "150 K": 0.133, "200 K": 0.138, "250 K": 0.141, "300 K": 0.142, "400 K": 0.144, "500 K": 0.144, "600 K": 0.145}}, "dielectric_response": {"method": "Perturbation theory in r²SCAN+rVV10 by our DFT code, on one shifted k-point, with the ions' part from the harmonic modes at Γ. One soft mode can dominate that part in a cell.", "known_error": "These weren't checked against measurements, and defect levels in a quenched cell's gap can inflate them. In 99 chalcogenide cells the electronic constant was a median 6% above that of a method in VASP, and the static one 9%.", "electronic_dielectric_constant": 6.09, "static_dielectric_constant": 8.15, "mean_born_charges_e": {"Ge": 2.3, "Se": -0.94}}, "run_times": ["r²SCAN+rVV10 relaxation, perturbation theory with a field and Allen–Feldman sums in our DFT code (100 atoms): 1,026 s on 16 vCPUs (AMD EPYC)."]}